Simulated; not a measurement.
{"formula": "Cu3Sb(PO4)4", "space_group": "Pm", "property": "effective masses", "method": {"name": "r²SCAN without spin–orbit coupling or phonons, as the bare bands' conductivity masses, averaged over each edge's carriers at 300 K", "program": "The DFT code and BoltzTraP2 26.3.1"}, "notes": ["A carrier's mass is the harmonic mean over directions.", "The distance to the next band is the least at one k-point, among the states within 0.1 eV of the edge.", "The masses are averaged over magnetic domains.", "The moments are held in their order, which a real crystal may have lost at 300 K. Another order, even of nearly the same energy, can halve or double a heavy mass.", "Values are capped at 50 mₑ. A heavier mass is only rough, and the interpolation's noise can make it far too light.", "The remaining notes are on the crystal's structure and ground state.", "r²SCAN can choose the wrong magnetic order, or give one to a crystal that really has none."], "caution": "Some of these results are doubtful; see the notes after them.", "values": {"electron_mass_mₑ": 3.5, "electron_masses_by_direction_mₑ": {"along a": 1.2, "along b": 26, "normal to the ab plane": "over 50"}, "electron_density_of_states_mass_mₑ": 5.0, "effective_density_of_conduction_states_at_300_K_per_cm3": 2.8e+20, "distance_to_the_next_conduction_band_of_its_spin_eV": 0.56, "hole_mass_mₑ": 4.5, "hole_masses_by_direction_mₑ": {"along a": 1.6, "along b": "over 50", "normal to the ab plane": "over 50"}, "hole_density_of_states_mass_mₑ": 6.0, "effective_density_of_valence_states_at_300_K_per_cm3": 3.7e+20, "distance_to_the_next_valence_band_of_its_spin_eV": 0.47}, "structure": {"cell": {"a": 4.796, "b": 5.853, "c": 9.66, "beta": 91.62}, "sites": [["Cu", "1a", 0, 0, 0], ["Cu", "1a", 0.3223, 0, 0.518], ["Cu", "1b", 0.5251, 0.5, 0.9532], ["Sb", "1b", 0.8661, 0.5, 0.4404], ["P", "1a", 0.5413, 0, 0.822], ["P", "1a", 0.8269, 0, 0.3087], ["P", "1b", 0.0574, 0.5, 0.1279], ["P", "1b", 0.3059, 0.5, 0.6389], ["O", "1a", 0.1341, 0, 0.3453], ["O", "1a", 0.2289, 0, 0.8425], ["O", "1a", 0.5814, 0, 0.6646], ["O", "1a", 0.7576, 0, 0.1576], ["O", "1b", 0.1279, 0.5, 0.2923], ["O", "1b", 0.2814, 0.5, 0.7908], ["O", "1b", 0.6129, 0.5, 0.5963], ["O", "1b", 0.7414, 0.5, 0.1198], ["O", "2c", 0.1991, 0.2909, 0.066], ["O", "2c", 0.1379, 0.3029, 0.5615], ["O", "2c", 0.702, 0.2035, 0.8915], ["O", "2c", 0.6792, 0.2114, 0.3831]], "relaxed_in": "r²SCAN", "starting_structure": "a calculated one from the Materials Project"}, "ground_state": {"method": "r²SCAN", "program": "dft", "energy_above_hull_meV_per_atom": 81, "magnetic_order": "antiferromagnetic"}, "notes_on_the_results": {"notes": ["Electrons: 1.23 mₑ along a, 26.5 along b and 660 normal to the ab plane, with a harmonic mean of 3.53. Their density-of-states mass, with all bands and valleys, is 5.04 mₑ. At the edge's own wavevector, the next band of its spin lies 0.69 eV higher. Among the states within 0.1 eV of the edge, that vertical distance falls to about 0.56 eV.", "Holes: 1.56 mₑ along a, 52 along b and 3200 normal to the ab plane, with a harmonic mean of 4.54. Their density-of-states mass, with all bands and valleys, is 5.99 mₑ. At the edge's own wavevector, the next band of its spin lies 0.56 eV lower. Among the states within 0.1 eV of the edge, that vertical distance falls to about 0.47 eV.", "The gap of these bands, 0.30 eV, is well under HSE06's, 1.37, but HSE06 can overstate the gaps of such compounds, so either may be the nearer.", "The real crystal may be a metal, without these band edges.", "The magnetic cell is twice as large as the crystal's primitive cell. That folds the bands, so the next band can be the same one, brought from another wavevector.", "The remaining notes are on the crystal's structure and ground state.", "In its magnetic order, a distortion strains the crystal by up to 0.4% and shifts atoms by up to 0.06 Å, which is averaged out in the structure that is given.", "The ground state's band edges weren't searched for again with spin–orbit coupling, so its gap with that may be too wide.", "Without a U, the gap in r²SCAN of a compound with moments on an open d shell can be several times too narrow."], "on_the_method": {"known_error": "We have no test on magnets or on bands as narrow as its electrons' and holes', whose masses depend strongly on the functional, and whose real carriers often hop as small polarons."}}, "run_times": {"this_property": ["r²SCAN single point with band energies, 7 runs (48 atoms, 168 k-points, spin-polarised): from 3.2 min (bands at 58 k-points) to 7.7 min (bands at 265 k-points) on 16 vCPUs (AMD EPYC), summing to 42 min.", "BoltzTraP2, band interpolation and Boltzmann transport (48 atoms, 4 bands, 537 irreducible k-points): 5 s on 4 vCPUs (AMD EPYC).", "Together these used 11 vCPU-hours."]}}